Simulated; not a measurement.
{"formula": "LuC2", "space_group": "I4/mmm", "property": "relaxed structure and ground state", "method": {"name": "r²SCAN+rVV10", "program": "dft", "in_general": "The crystal is relaxed with density functional theory in a plane-wave PAW code, using r²SCAN+rVV10, with spin. That is r²SCAN, a meta-GGA functional, with the nonlocal rVV10 term for dispersion forces. DFT starts from a learned potential's guess (PET-MAD or PET-OMat) where that lies near the starting structure, and from the starting structure too where the guess goes far. A few collinear magnetic orders are tried wherever a moment survives, and the relaxation keeps the starting symmetry unless such an order lowers it. All this is at 0 K, for perfectly ordered crystals, without zero-point energy, spin–orbit coupling or a Hubbard U."}, "structure": {"cell": {"a": 3.541, "c": 6.011}, "sites": [["Lu", "2a", 0, 0, 0], ["C", "4e", 0, 0, 0.3919]], "relaxed_in": "r²SCAN+rVV10", "starting_structure": "a calculated one from the Materials Project", "before_relaxation": {"space_group": "I4/mmm", "cell": {"a": 3.566, "c": 6.058}, "sites": [["Lu", "2a", 0, 0, 0], ["C", "4e", 0, 0, 0.3921]]}}, "values": {"volume_Å3_per_atom": 12.56, "density_g_per_cm3": 8.77, "formation_energy_eV_per_atom": -0.34, "cohesive_energy_eV_per_atom": 7.01, "band_gap_eV": 0.0, "magnetic_order": "none"}, "notes_on_the_results": {"notes": ["Relaxed LuC₂: space group I4/mmm, 3 atoms in the primitive cell, 12.56 Å³ per atom, 8.77 g/cm³", "Neighbours: Lu has 10 C (2 at 2.36 and 8 at 2.59 Å) and 4 Lu at 3.54 Å. C has 1 C at 1.30 Å and 5 Lu (1 at 2.36 and 4 at 2.59 Å).", "Formation energy: −0.340 eV per atom, from hcp Lu (space group P6_3/mmc, ferromagnetic in r²SCAN+rVV10, unlike the real metal; the moments lower it by about 25 meV per atom) and graphite (space group P6_3/mmc).", "Cohesive energy: 7.01 eV per atom, from free atoms. The elements' own are Lu 4.59, C 7.71. The calculated values leave out spin–orbit coupling, which lowers the cohesive energy of this crystal by 0.05 eV per atom, to 6.96. That estimate has only the changes in the elements' own cohesive energies.", "Magnetism: no moments. No lower state came from starting with parallel spins.", "Band gap (r²SCAN+rVV10): none, so it is a metal. The density of states at the Fermi level, averaged over about 0.1 eV, is 0.22 per eV per atom."]}, "run_times": {"this_calculation": ["r²SCAN+rVV10 single point, 4 runs (3 atoms): from 5 s (245 k-points, spin-polarised) to 7 s (800 k-points, spin-polarised, light settings) on 4 vCPUs (AMD EPYC), summing to 24 s.", "r²SCAN+rVV10 relaxation (3 atoms, 972 k-points, 6 steps): 10 s on 4 vCPUs (AMD EPYC).", "r²SCAN+rVV10 relaxation (3 atoms, 5,488 k-points, 6 steps): 10 s on 16 vCPUs (AMD EPYC).", "r²SCAN+rVV10 single point with band energies (3 atoms, 1,152 k-points, bands at 463 k-points): 7 s on 4 vCPUs (AMD EPYC).", "Together these used 5.4 vCPU-minutes."]}}